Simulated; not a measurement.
{"series": "ZrO2 with 4 X on cation sites and 2 W on cation sites, in a cell of 32 formula units, stress-free", "what_changes": "the element X", "about": "These values are gathered from the members' own records, and the series may have further members that aren't given here. A pair of members is compared in the methods that have both. The methods disagree on it if two put it in opposite orders, each by more than any stated margin, and it's otherwise too close to tell if one is within that margin. Signs are counted likewise. A percentage is null where the mean size is within the margin. Agreement between methods doesn't show that they're right.", "quantities": [{"quantity": "the monoclinic (P2₁/c) phase's energy over the polar phase's, in meV per formula unit", "methods_and_checks": ["DFT, from structures that the learned potential PET-MAD proposed. Each semilocal functional has its own relaxations, and any other method is a single point on those of r²SCAN+rVV10. The nearest checks against measurements follow, for r²SCAN+rVV10. The tetragonal phase's energy over the monoclinic's at 0 K, against the heats of that change in hot HfO2 and ZrO2: 28% too high on 2 values (mark 30%); the change is 98% off. This missed our marks. Whether the dopants with which one lab found a high remanent polarisation (Y, La, Sr, Ba, Nd, Sm and Er) favour polar over monoclinic HfO2, at 6.25%, more than those with a low one (Al, Ga, In, Mg, Co and Ni): 42 of 42 pairs go the right way. This met our marks. The order within either group wasn't tested. Which way HfO2's phases move with more Y, Sr, Ba, Mg or Ce, against experiment: 5 of 6 go the right way. This met our marks. The wrong one is Mg's."], "members": [{"member": "Al", "note": "No value, as the polar phase relaxed to a structure nearer to the tetragonal phase."}, {"member": "Sc", "r²SCAN+rVV10": -42.7, "r²SCAN": -55.8, "PBEsol": -60.4, "LDA": -50.5, "HSE06": -66.1}, {"member": "Y", "r²SCAN": -40.3, "PBEsol": -46.2, "LDA": -36.1, "HSE06": -50.3}, {"member": "La", "note": "Its own record lists a doubt. The cell that is listed as the monoclinic phase is strongly distorted, and lies 43% of the way to the tetragonal phase.", "r²SCAN": -43.7, "PBEsol": -35.4, "LDA": -18.4, "HSE06": -56.9}]}, {"quantity": "the tetragonal (P4₂/nmc) phase's energy over the polar phase's, in meV per formula unit", "methods_and_checks": ["DFT, from structures that the learned potential PET-MAD proposed. Each semilocal functional has its own relaxations, and any other method is a single point on those of r²SCAN+rVV10. The nearest checks against measurements follow, for r²SCAN+rVV10. The tetragonal phase's energy over the monoclinic's at 0 K, against the heats of that change in hot HfO2 and ZrO2: 28% too high on 2 values (mark 30%); the change is 98% off. This missed our marks. Whether the dopants with which one lab found a high remanent polarisation (Y, La, Sr, Ba, Nd, Sm and Er) favour polar over monoclinic HfO2, at 6.25%, more than those with a low one (Al, Ga, In, Mg, Co and Ni): 42 of 42 pairs go the right way. This met our marks. The order within either group wasn't tested. Which way HfO2's phases move with more Y, Sr, Ba, Mg or Ce, against experiment: 5 of 6 go the right way. This met our marks. The wrong one is Mg's."], "members": [{"member": "Al", "note": "No value, as the polar phase relaxed to a structure nearer to the tetragonal phase."}, {"member": "Sc", "r²SCAN+rVV10": -2.6, "r²SCAN": -1.6, "PBEsol": -0.7, "LDA": -9.5, "HSE06": -3.1}, {"member": "Y", "note": "Its own record lists a doubt. The cell that is listed as tetragonal is so only on average. It has distorted with the cell's own period, and only 69% of the Hf and Zr that could have eight bonds keep them. An undistorted tetragonal phase would lie higher.", "r²SCAN+rVV10": -26.1, "r²SCAN": -23.6, "PBEsol": -22.9, "LDA": -34.6, "HSE06": -24.8}, {"member": "La", "note": "Its own record lists a doubt. The cell that is listed as tetragonal is so only on average. It has distorted with the cell's own period, and only 62% of the Hf and Zr that could have eight bonds keep them. An undistorted tetragonal phase would lie higher.", "r²SCAN+rVV10": -35.8, "r²SCAN": -35.2, "PBEsol": -34.0, "LDA": -45.9, "HSE06": -34.2}], "agreement": {"margin": 2.0, "all methods": {"on_each_member's_sign": {"agree": 2, "disagree": 0, "too_close_to_tell": 1}, "on_each_pair's_order": {"agree": 3, "disagree": 0}}, "r²SCAN against r²SCAN+rVV10": {"on_each_member's_sign": {"agree": 2, "disagree": 0, "too_close_to_tell": 1}, "on_each_pair's_order": {"agree": 3, "disagree": 0}, "mean_difference": 1.37, "mean_absolute_difference_as_percent_of_the_mean_size": 6.4, "mean_absolute_difference_in_changes_between_members_as_percent_of_their_mean_size": 5.7}, "PBEsol against r²SCAN+rVV10": {"on_each_member's_sign": {"agree": 2, "disagree": 0, "too_close_to_tell": 1}, "on_each_pair's_order": {"agree": 3, "disagree": 0}, "mean_difference": 2.3, "mean_absolute_difference_as_percent_of_the_mean_size": 10.7, "mean_absolute_difference_in_changes_between_members_as_percent_of_their_mean_size": 4.2}, "LDA against r²SCAN+rVV10": {"on_each_member's_sign": {"agree": 3, "disagree": 0}, "on_each_pair's_order": {"agree": 3, "disagree": 0}, "mean_difference": -8.5, "mean_absolute_difference_as_percent_of_the_mean_size": 39.5, "mean_absolute_difference_in_changes_between_members_as_percent_of_their_mean_size": 9.6}, "HSE06 against r²SCAN+rVV10": {"on_each_member's_sign": {"agree": 3, "disagree": 0}, "on_each_pair's_order": {"agree": 3, "disagree": 0}, "mean_difference": 0.8, "mean_absolute_difference_as_percent_of_the_mean_size": 5.3, "mean_absolute_difference_in_changes_between_members_as_percent_of_their_mean_size": 6.3}}}, {"quantity": "the polar phase's gap, in eV", "methods_and_checks": ["DFT, from structures that the learned potential PET-MAD proposed. Each semilocal functional has its own relaxations, and any other method is a single point on those of r²SCAN+rVV10. The gap counts a defect's level. The nearest checks against measurements follow. The HSE06 gap, against a film of Hf0.5Zr0.5O2: 6% too high on 1 value (mark 10%). This met our marks."], "members": [{"member": "Al", "note": "No value, as the polar phase relaxed to a structure nearer to the tetragonal phase."}, {"member": "Sc", "r²SCAN+rVV10": 2.75, "r²SCAN": 2.79, "PBEsol": 2.38, "LDA": 2.34, "HSE06": 3.77}, {"member": "Y", "r²SCAN+rVV10": 2.82, "r²SCAN": 2.85, "PBEsol": 2.44, "LDA": 2.39, "HSE06": 3.84}, {"member": "La", "r²SCAN+rVV10": 2.91, "r²SCAN": 2.94, "PBEsol": 2.53, "LDA": 2.47, "HSE06": 3.94}], "agreement": {"margin": 0.03, "all methods": {"on_each_member's_sign": {"agree": 3, "disagree": 0}, "on_each_pair's_order": {"agree": 3, "disagree": 0}}, "r²SCAN against r²SCAN+rVV10": {"on_each_member's_sign": {"agree": 3, "disagree": 0}, "on_each_pair's_order": {"agree": 3, "disagree": 0}, "mean_difference": 0.0333, "mean_absolute_difference_as_percent_of_the_mean_size": 1.2, "mean_absolute_difference_in_changes_between_members_as_percent_of_their_mean_size": 6.3}, "PBEsol against r²SCAN+rVV10": {"on_each_member's_sign": {"agree": 3, "disagree": 0}, "on_each_pair's_order": {"agree": 3, "disagree": 0}, "mean_difference": -0.377, "mean_absolute_difference_as_percent_of_the_mean_size": 13.3, "mean_absolute_difference_in_changes_between_members_as_percent_of_their_mean_size": 6.3}, "LDA against r²SCAN+rVV10": {"on_each_member's_sign": {"agree": 3, "disagree": 0}, "on_each_pair's_order": {"agree": 3, "disagree": 0}, "mean_difference": -0.427, "mean_absolute_difference_as_percent_of_the_mean_size": 15.1, "mean_absolute_difference_in_changes_between_members_as_percent_of_their_mean_size": 18.7}, "HSE06 against r²SCAN+rVV10": {"on_each_member's_sign": {"agree": 3, "disagree": 0}, "on_each_pair's_order": {"agree": 3, "disagree": 0}, "mean_difference": 1.02, "mean_absolute_difference_as_percent_of_the_mean_size": 36.2, "mean_absolute_difference_in_changes_between_members_as_percent_of_their_mean_size": 6.2}}}, {"quantity": "the barrier to uniform reversal by the tetragonal structure, in meV per formula unit", "methods_and_checks": ["DFT, from structures that the learned potential PET-MAD proposed. Each semilocal functional has its own relaxations, and any other method is a single point on those of r²SCAN+rVV10. A barrier is its top over the starting state, so it leaves out the larger climb from any lower structure on the way. Barriers have no measured values. The nearest checks against measurements follow, for r²SCAN+rVV10. The steepest slope of a uniform reversal's energy against its polarisation, on the route where it's least, against the coercive fields along c of (111) HfO2 films with Ce, Y or Zr: 7.7 times as large on 5 values (mark 50%). This missed our marks. Films switch by nuclei and moving walls."], "members": [{"member": "Al", "note": "No value, as the polar phase relaxed to a structure nearer to the tetragonal phase."}, {"member": "Sc", "r²SCAN+rVV10": 24.6, "r²SCAN": 19.5, "PBEsol": 25.9, "LDA": 29.9, "HSE06": 17.3}, {"member": "Y", "note": "Its own record lists a doubt. In r²SCAN+rVV10 the band by the tetragonal structure passes through a structure 26 meV per formula unit below both polar states. The barrier that is given counts from the start, and the climb out of that structure is larger.", "r²SCAN+rVV10": 18.4, "r²SCAN": 13.7, "PBEsol": 20.2, "LDA": 23.1, "HSE06": 11.7}, {"member": "La", "note": "Its own record lists a doubt. In r²SCAN, the reversed state of the route by the tetragonal structure relaxed to a structure nearer to the Pbcn phase. In r²SCAN+rVV10 the band by the tetragonal structure passes through a structure 26 meV per formula unit below both polar states. The barrier that is given counts from the start, and the climb out of that structure is larger. The free path reaches the same state as the route by the tetragonal structure over a lower top whose rows are also in step, so that band's barrier may be only an upper bound. The rest of the free path needn't be uniform, though.", "PBEsol": 8.4, "LDA": 10.5, "HSE06": 1.8}]}, {"quantity": "the barrier to uniform reversal across the cation planes, in meV per formula unit", "methods_and_checks": ["DFT, from structures that the learned potential PET-MAD proposed. Each semilocal functional has its own relaxations, and any other method is a single point on those of r²SCAN+rVV10. A barrier is its top over the starting state, so it leaves out the larger climb from any lower structure on the way. Barriers have no measured values. The nearest checks against measurements follow, for r²SCAN+rVV10. The steepest slope of a uniform reversal's energy against its polarisation, on the route where it's least, against the coercive fields along c of (111) HfO2 films with Ce, Y or Zr: 7.7 times as large on 5 values (mark 50%). This missed our marks. Films switch by nuclei and moving walls."], "members": [{"member": "Al", "note": "No value, as the polar phase relaxed to a structure nearer to the tetragonal phase."}, {"member": "Sc", "r²SCAN+rVV10": 143.6, "r²SCAN": 157.0, "PBEsol": 145.6, "LDA": 138.3, "HSE06": 177.9}, {"member": "Y", "r²SCAN+rVV10": 152.9, "r²SCAN": 163.9, "PBEsol": 156.4, "LDA": 144.6, "HSE06": 188.1}, {"member": "La", "r²SCAN+rVV10": 141.7, "r²SCAN": 153.7, "PBEsol": 140.2, "LDA": 138.8, "HSE06": 170.9}], "agreement": {"margin": 2.0, "all methods": {"on_each_member's_sign": {"agree": 3, "disagree": 0}, "on_each_pair's_order": {"agree": 2, "disagree": 0, "too_close_to_tell": 1}}, "r²SCAN against r²SCAN+rVV10": {"on_each_member's_sign": {"agree": 3, "disagree": 0}, "on_each_pair's_order": {"agree": 2, "disagree": 0, "too_close_to_tell": 1}, "mean_difference": 12.1, "mean_absolute_difference_as_percent_of_the_mean_size": 8.3, "mean_absolute_difference_in_changes_between_members_as_percent_of_their_mean_size": 21.4}, "PBEsol against r²SCAN+rVV10": {"on_each_member's_sign": {"agree": 3, "disagree": 0}, "on_each_pair's_order": {"agree": 2, "disagree": 0, "too_close_to_tell": 1}, "mean_difference": 1.33, "mean_absolute_difference_as_percent_of_the_mean_size": 1.6, "mean_absolute_difference_in_changes_between_members_as_percent_of_their_mean_size": 44.6}, "LDA against r²SCAN+rVV10": {"on_each_member's_sign": {"agree": 3, "disagree": 0}, "on_each_pair's_order": {"agree": 2, "disagree": 0, "too_close_to_tell": 1}, "mean_difference": -5.5, "mean_absolute_difference_as_percent_of_the_mean_size": 3.8, "mean_absolute_difference_in_changes_between_members_as_percent_of_their_mean_size": 48.2}, "HSE06 against r²SCAN+rVV10": {"on_each_member's_sign": {"agree": 3, "disagree": 0}, "on_each_pair's_order": {"agree": 2, "disagree": 0, "too_close_to_tell": 1}, "mean_difference": 32.9, "mean_absolute_difference_as_percent_of_the_mean_size": 22.5, "mean_absolute_difference_in_changes_between_members_as_percent_of_their_mean_size": 53.6}}}, {"quantity": "the barrier on the lowest free path found, in meV per formula unit", "methods_and_checks": ["DFT, from structures that the learned potential PET-MAD proposed. Each semilocal functional has its own relaxations, and any other method is a single point on those of r²SCAN+rVV10. A barrier is its top over the starting state, so it leaves out the larger climb from any lower structure on the way. On a free path the rows of atoms needn't reverse in step, so its barrier depends on the cell's size. The main method is r²SCAN+rVV10. The other methods have only the saddle that is highest in the main one. Barriers have no measured values. The nearest checks against measurements follow, for r²SCAN+rVV10. The steepest slope of a uniform reversal's energy against its polarisation, on the route where it's least, against the coercive fields along c of (111) HfO2 films with Ce, Y or Zr: 7.7 times as large on 5 values (mark 50%). This missed our marks. Films switch by nuclei and moving walls."], "members": [{"member": "Al", "note": "No value, as the polar phase relaxed to a structure nearer to the tetragonal phase."}, {"member": "Sc", "note": "Its own record lists a doubt. On the free path HSE06 has only a point at the r²SCAN+rVV10 top, and is much lower there. Its own top may lie elsewhere on that path and be higher.", "r²SCAN+rVV10": 16.5, "r²SCAN": 12.2, "PBEsol": 17.6, "LDA": 18.2, "HSE06": 9.9}, {"member": "Y", "note": "Its own record lists a doubt. In PET-MAD the free path passes through a structure 20 meV per formula unit below both polar states. The barrier that is given counts from the start, and the climb out of that structure is larger. On the free path HSE06 has only a point at the r²SCAN+rVV10 top, and is much lower there. Its own top may lie elsewhere on that path and be higher.", "r²SCAN+rVV10": 12.7, "r²SCAN": 7.8, "PBEsol": 14.0, "LDA": 18.6, "HSE06": 5.0}, {"member": "La", "note": "Its rows are in step at its top. Not every route had a reversed state to search towards. Its own record lists a doubt. In PET-MAD the free path passes through a structure 16 meV per formula unit below both polar states. The barrier that is given counts from the start, and the climb out of that structure is larger. The structure found as the free path's top lies no higher than an end of its path in HSE06 (-1.2 meV per formula unit), so it's no top there, and isn't given as a barrier.", "r²SCAN+rVV10": 4.0, "r²SCAN": 0.7, "PBEsol": 4.7, "LDA": 5.4}], "agreement": {"margin": 2.0, "all methods": {"on_each_member's_sign": {"agree": 2, "disagree": 0, "too_close_to_tell": 1}, "on_each_pair's_order": {"agree": 2, "disagree": 0, "too_close_to_tell": 1}}, "r²SCAN against r²SCAN+rVV10": {"on_each_member's_sign": {"agree": 2, "disagree": 0, "too_close_to_tell": 1}, "on_each_pair's_order": {"agree": 3, "disagree": 0}, "mean_difference": -4.17, "mean_absolute_difference_as_percent_of_the_mean_size": 37.7, "mean_absolute_difference_in_changes_between_members_as_percent_of_their_mean_size": 12.8}, "PBEsol against r²SCAN+rVV10": {"on_each_member's_sign": {"agree": 3, "disagree": 0}, "on_each_pair's_order": {"agree": 3, "disagree": 0}, "mean_difference": 1.03, "mean_absolute_difference_as_percent_of_the_mean_size": 9.3, "mean_absolute_difference_in_changes_between_members_as_percent_of_their_mean_size": 4.8}, "LDA against r²SCAN+rVV10": {"on_each_member's_sign": {"agree": 3, "disagree": 0}, "on_each_pair's_order": {"agree": 2, "disagree": 0, "too_close_to_tell": 1}, "mean_difference": 3.0, "mean_absolute_difference_as_percent_of_the_mean_size": 27.1, "mean_absolute_difference_in_changes_between_members_as_percent_of_their_mean_size": 36.0}, "HSE06 against r²SCAN+rVV10": {"on_each_member's_sign": {"agree": 2, "disagree": 0}, "on_each_pair's_order": {"agree": 1, "disagree": 0}, "mean_difference": -7.15, "mean_absolute_difference_as_percent_of_the_mean_size": 49.0, "mean_absolute_difference_in_changes_between_members_as_percent_of_their_mean_size": 28.9}}}, {"quantity": "the polarisation that reverses by the tetragonal structure, in μC/cm²", "methods_and_checks": ["DFT, from structures that the learned potential PET-MAD proposed. Each semilocal functional has its own relaxations, and any other method is a single point on those of r²SCAN+rVV10. The nearest checks against measurements follow, for r²SCAN+rVV10. The polarisation by the tetragonal route, against spontaneous ones inferred from Y-doped HfO2 films: 12% off on 3 values (mark 20%). This met our marks. That polarisation, against √3 times the remanent one of (111) HfO2 films with Ce, Y or Zr: 2.1 times as large on 5 values (mark 20%); the changes are 46% off; 2 of 2 go the right way. This missed our marks. A remanent value counts only the part of a film that is polar and switches."], "members": [{"member": "Al", "note": "No value, as the polar phase relaxed to a structure nearer to the tetragonal phase."}, {"member": "Sc", "r²SCAN+rVV10": 50.5, "r²SCAN": 47.3, "PBEsol": 51.4, "LDA": 54.4}, {"member": "Y", "r²SCAN+rVV10": 48.9, "r²SCAN": 42.9, "PBEsol": 49.7, "LDA": 52.7}, {"member": "La", "note": "Its own record lists a doubt. In r²SCAN, the reversed state of the route by the tetragonal structure relaxed to a structure nearer to the Pbcn phase.", "r²SCAN+rVV10": 39.5, "PBEsol": 40.1, "LDA": 47.3}], "agreement": {"margin": 0.3, "all methods": {"on_each_member's_sign": {"agree": 3, "disagree": 0}, "on_each_pair's_order": {"agree": 3, "disagree": 0}}, "PBEsol against r²SCAN+rVV10": {"on_each_member's_sign": {"agree": 3, "disagree": 0}, "on_each_pair's_order": {"agree": 3, "disagree": 0}, "mean_difference": 0.767, "mean_absolute_difference_as_percent_of_the_mean_size": 1.7, "mean_absolute_difference_in_changes_between_members_as_percent_of_their_mean_size": 2.7}, "LDA against r²SCAN+rVV10": {"on_each_member's_sign": {"agree": 3, "disagree": 0}, "on_each_pair's_order": {"agree": 3, "disagree": 0}, "mean_difference": 5.17, "mean_absolute_difference_as_percent_of_the_mean_size": 11.2, "mean_absolute_difference_in_changes_between_members_as_percent_of_their_mean_size": 36.4}, "r²SCAN against r²SCAN+rVV10": {"on_each_member's_sign": {"agree": 2, "disagree": 0}, "on_each_pair's_order": {"agree": 1, "disagree": 0}, "mean_difference": -4.6, "mean_absolute_difference_as_percent_of_the_mean_size": 9.3, "mean_absolute_difference_in_changes_between_members_as_percent_of_their_mean_size": 175.0}}}, {"quantity": "the polarisation that reverses across the cation planes, in μC/cm²", "methods_and_checks": ["DFT, from structures that the learned potential PET-MAD proposed. Each semilocal functional has its own relaxations, and any other method is a single point on those of r²SCAN+rVV10. The nearest checks against measurements follow, for r²SCAN+rVV10. The polarisation by the tetragonal route, against spontaneous ones inferred from Y-doped HfO2 films: 12% off on 3 values (mark 20%). This met our marks. That polarisation, against √3 times the remanent one of (111) HfO2 films with Ce, Y or Zr: 2.1 times as large on 5 values (mark 20%); the changes are 46% off; 2 of 2 go the right way. This missed our marks. A remanent value counts only the part of a film that is polar and switches."], "members": [{"member": "Al", "note": "No value, as the polar phase relaxed to a structure nearer to the tetragonal phase."}, {"member": "Sc", "r²SCAN+rVV10": 70.3, "r²SCAN": 72.5, "PBEsol": 70.0, "LDA": 69.2}, {"member": "Y", "r²SCAN+rVV10": 69.9, "r²SCAN": 73.3, "PBEsol": 69.7, "LDA": 68.8}, {"member": "La", "r²SCAN+rVV10": 73.8, "r²SCAN": 75.7, "PBEsol": 73.9, "LDA": 74.3}], "agreement": {"margin": 0.3, "all methods": {"on_each_member's_sign": {"agree": 3, "disagree": 0}, "on_each_pair's_order": {"agree": 2, "disagree": 1}}, "r²SCAN against r²SCAN+rVV10": {"on_each_member's_sign": {"agree": 3, "disagree": 0}, "on_each_pair's_order": {"agree": 2, "disagree": 1}, "mean_difference": 2.5, "mean_absolute_difference_as_percent_of_the_mean_size": 3.5, "mean_absolute_difference_in_changes_between_members_as_percent_of_their_mean_size": 38.5}, "PBEsol against r²SCAN+rVV10": {"on_each_member's_sign": {"agree": 3, "disagree": 0}, "on_each_pair's_order": {"agree": 2, "disagree": 0, "too_close_to_tell": 1}, "mean_difference": -0.133, "mean_absolute_difference_as_percent_of_the_mean_size": 0.3, "mean_absolute_difference_in_changes_between_members_as_percent_of_their_mean_size": 10.3}, "LDA against r²SCAN+rVV10": {"on_each_member's_sign": {"agree": 3, "disagree": 0}, "on_each_pair's_order": {"agree": 3, "disagree": 0}, "mean_difference": -0.567, "mean_absolute_difference_as_percent_of_the_mean_size": 1.3, "mean_absolute_difference_in_changes_between_members_as_percent_of_their_mean_size": 41.0}}}]}